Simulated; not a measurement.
{"formula": "Sr2Cu3Ga5", "space_group": "P-4m2", "property": "relaxed structure and formation energy", "method": {"name": "r²SCAN", "program": "dft", "known_error": "On alloys and other crystals with few anions or none in our tests, it missed measured formation enthalpies by 0.05 eV per atom and volumes by 1.5% on average. Its competing phases and elements may have used any of our builds. Put on one zero, their energies agreed within 0.13 meV per atom in nine of ten, but about one magnetic run in fifty ended in another state."}, "notes": ["A learned potential took the relaxation's first steps, and DFT finished it. No distortion of lower symmetry was looked for, except any that an order of spins or orbitals brings, so the crystal may be unstable against one.", "The hull is built from a list of measured and predicted phases of these elements, in the same method. Most of those were relaxed by a learned potential and then loosely by DFT, which in a few left the potential's cell as it was.", "In our tests the cohesive energies of 22 transition metals missed by 0.4 eV per atom on average, and a compound carries its elements' errors in proportion.", "The states at the Fermi level are averaged over about 0.1 eV.", "A label such as Cu1 counts that element's sites, in the structure's order.", "The formation energy is relative to fcc Sr (ferromagnetic in r²SCAN, unlike the real metal; the moments lower that metal by about 8 meV per Sr atom), fcc Cu and α-Ga."], "structure": {"cell": {"a": 4.355, "c": 10.206}, "sites": [["Sr", "2g", 0, 0.5, 0.2405], ["Cu", "1a", 0, 0, 0], ["Cu", "2g", 0, 0.5, 0.8899], ["Ga", "1b", 0.5, 0.5, 0], ["Ga", "1c", 0.5, 0.5, 0.5], ["Ga", "1d", 0, 0, 0.5], ["Ga", "2g", 0, 0.5, 0.65]], "relaxed_in": "r²SCAN", "before_relaxation": {"source": "a calculated one from the Alexandria database", "space_group": "P-4m2", "cell": {"a": 4.398, "c": 10.379}, "sites": [["Sr", "2g", 0, 0.5, 0.24], ["Cu", "1a", 0, 0, 0], ["Cu", "2g", 0, 0.5, 0.8875], ["Ga", "1b", 0.5, 0.5, 0], ["Ga", "1c", 0.5, 0.5, 0.5], ["Ga", "1d", 0, 0, 0.5], ["Ga", "2g", 0, 0.5, 0.6493]]}}, "values": {"formation_energy_eV_per_atom": -0.331, "energy_above_hull_meV_per_atom": 77, "cohesive_energy_eV_per_atom": 3.28, "band_gap_eV": 0.0, "states_at_fermi_level_per_eV_per_atom": 0.33, "unenhanced_sommerfeld_coefficient_mJ_per_K2_per_mol_of_atoms": 0.79, "density_g_per_cm3": 6.13, "volume_Å3_per_atom": 19.35, "magnetic_order": "none", "dimensions_of_bonding": 3, "is_polar": false, "nearest_neighbours_Å": {"Cu–Cu": 2.45, "Cu–Ga": 2.45, "Ga–Ga": 2.66, "Sr–Ga": 3.28}, "neighbours": {"Sr": "10 Ga (6 at 3.28 and 4 at 3.43 Å) and 6 Cu (2 at 3.28 and 4 at 3.35 Å)", "Cu1": "4 Cu at 2.45 Å, 4 Ga at 3.08 Å and 4 Sr at 3.28 Å", "Cu2": "3 Ga at 2.45 Å, 2 Cu at 2.45 Å and 4 Sr at 3.35 Å", "Ga1": "4 Cu at 2.45 Å and 4 Sr at 3.28 Å [4 more Cu at 3.08 Å]", "Ga2 and Ga3": "8 Ga (4 at 2.66 and 4 at 3.08 Å) and 4 Sr at 3.43 Å [distorted cuboctahedron]", "Ga4": "1 Cu at 2.45 Å, 4 Ga at 2.66 Å and 4 Sr at 3.28 Å"}, "lowest_mixture_of_other_formulas": [{"formula": "SrGa2", "space_group": "P6/mmm", "share_of_atoms": 0.36, "formation_energy_eV_per_atom": -0.602, "structure_is_from": "the Materials Project"}, {"formula": "SrCu2Ga3", "space_group": "Cmcm", "share_of_atoms": 0.36, "formation_energy_eV_per_atom": -0.37, "structure_is_from": "OQMD"}, {"formula": "SrCu9Ga4", "space_group": "I4/mcm", "share_of_atoms": 0.28, "formation_energy_eV_per_atom": -0.21, "structure_is_from": "Alexandria"}], "energy_above_that_mixture_meV_per_atom": 77}, "notes_on_the_results": {"notes": ["Another structure of this formula, one from Alexandria in space group Ibam, lies 39 meV per atom below the crystal. That structure has a formation energy of −0.370 eV per atom and 19.1 Å³ per atom, and is listed with 20 atoms in its primitive cell. On its own mesh of k-points, that structure's gap is zero in r²SCAN.", "No lower state came from starting with parallel spins."]}, "run_times": {"relaxation_and_ground_state": ["The learned potential PET-MAD, first guess at the structure, which DFT may not use (10 atoms): 13 s on 4 vCPUs (Intel Xeon).", "r²SCAN single point, 5 runs (10 atoms): from 12 s (192 k-points, light settings) to 44 s (486 k-points) on 4 vCPUs (Intel Xeon), summing to 2.1 min.", "r²SCAN relaxation (10 atoms, 196 k-points, 5 steps): 33 s on 4 vCPUs (Intel Xeon).", "r²SCAN single point with band energies (10 atoms, 256 k-points, bands at 126 k-points): 22 s on 16 vCPUs (Intel Xeon).", "Together these used 17 vCPU-minutes."]}}